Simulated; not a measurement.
{"subject": "A step of wet etching: the Si–N bond of Si(NH₂)₃–N(CH₃)SiH₃, attacked in water by HF₂⁻, with 3 further water molecules", "context": "The cluster is a free molecule that stands for one site of SiCN, with no lattice to hold it. The etchant is met in buffered and dilute HF. Clusters and etchants are crossed systematically, so this needn't be a workable etch, and one step's rate isn't a film's etch rate.", "cluster_smiles": "C[N:2]([SiH3])[Si:1](N)(N)N", "etchant_smiles": "[F-:3].F", "numbered_atoms": "1 is the centre, 2 leaves it, and 3 or an atom like it attacks. Protons on N, O, S and halogens are free to move, so the names are of the starting forms.", "total_charge": -1, "method": {"search": "A learned potential (OrbMol-v2), with a correction for the solvent that we fitted to DFT, searched at random for the complexes, intermediates and saddles, with protons passing directly or by way of the other molecules. It kept only paths on which the named etchant breaks the named bond, though a water may bind the centre too, and which leave the cluster's other bonds whole. So an attack by another of the molecules, on another bond or on a capping group may be faster. Most of that search ran on a quicker network that we taught to copy the potential, which then refined the lowest. All structures are closed shells, so no path by way of radicals, or of the solid's own electrons and holes, was searched.", "structures_and_vibrations": "B3LYP-D4 in PySCF, in a C-PCM continuum of water with SMD's radii (but at least 2 Å for metals), then converged the lowest candidates, followed each saddle downhill to both its ends by relaxations in short steps, and gave the vibrations, by differences of its forces. Its basis is def2-SVP on H to F, and def2-TZVP on heavier atoms without the main groups' f functions, with diffuse functions on N, chalcogens and halogens. Every structure, vibration and energy here is from DFT or beyond. ", "energies": "Final energies are single points by PySCF, in the def2-TZVPD basis with density fitting, in SMD's continuum of water at 25 °C, with SMD18's radii for Br and I and at least 2 Å for each metal. Elements past Kr have def2's scalar-relativistic core potentials, and there is no other relativity, no spin–orbit coupling and no counterpoise correction. The second continuum is C-PCM, with 1.2 times the van der Waals radii (1.32 Å for H, and at least 2.4 Å for metals) and no surface tensions. The values in a vacuum are on the same structures. There most ions with two or more negative charges don't bind their last electrons, which only the basis holds in. CCSD(T) is a composite estimate of its basis limit in a vacuum, with ωB97M-V's solvation energy added: Hartree–Fock in quadruple zeta, MP2's correlation extrapolated from triple and quadruple zeta (both by PySCF), and Psi4's DLPNO-CCSD(T) less its local MP2 in triple zeta, with its normal cut-offs, but for a tight one on pairs and looser ones on triples. The bases are jun-cc-pV(n+d)Z for H, B to F and Al to Cl, cc-pwCVnZ for the d block, and aug-cc-pwCVnZ less its highest diffuse shell for the heavier p block, with core potentials from Cu on. The d block's outer cores and the heavier p block's d shells are correlated, and other cores are frozen. On 14 small reactions of ours, the local approximation was 0.014 eV (0.6% of their mean size) from canonical CCSD(T) on average, and at most 0.04 eV (3%), and bound every complex a little too weakly. ωB97M-V was repeated in def2-QZVPPD, as a check of the basis. Psi4 repeated ωB97M-V as a second code, with PCMSolver's IEF-PCM on the same spheres, in the median of five tilings. It began from PySCF's orbitals in a small basis, and took from PySCF SMD's surface tensions and any core potentials' integrals.", "charges_and_bond_orders": "Charges, Wiberg's bond orders (both in intrinsic atomic orbitals) and frontier levels are ωB97M-V's in SMD. Atoms are numbered by their lines in that point's own structure, and angles are in degrees.", "free_energies": "A free energy adds to each method's energy the zero-point and thermal terms of a rigid rotor and harmonic oscillator, with Grimme's free-rotor entropy for soft modes, at 1 mol/L. Each state is the lowest arrangement that was found for it, with no symmetry number or entropy of conformers, so values are for one bond. Changes of conformer and of hydrogen bonds, the moves of protons away from an intermediate's centre or within the reactants' and products' complexes, and a metal's uptake of water are all taken to be fast.", "barriers_and_rates": "The barrier is the largest rise in free energy along the path, from the separate reactants, their complex, or any intermediate that is reached before that rise's top. B3LYP-D4, with estimated thermal terms, judges which minima off the path are so reached. But where such a minimum seemed deep enough to raise the barrier, and its way in lay within about 30 kJ/mol of that top, ωB97M-V at 25 °C settles it for all methods. Every method's barrier is along the path that is lowest by ωB97M-V, which needn't be its own lowest. Rates are Eyring's, with no tunnelling or recrossing. The continuum is that of pure water at 25 °C at every temperature, which is a rough stand-in for a hot or concentrated bath, and its own entropy is counted in the energy. Bringing molecules together costs a gas's entropy here, so a barrier from the separate reactants probably grows too fast with temperature, by roughly 15 kJ/mol in 100 K, and these rates give no reliable activation energy."}, "known_errors": "These calculations missed their check against measurements, in every method. On 31 measured rates of molecules in water, ωB97M-V's barriers are 13 kJ/mol (17%) off on average, which is over a hundredfold in rate. It orders 49 of 53 clearly different pairs of molecules' rates rightly, but its differences are about as far off as the measured ones are large. Against 19 etch rates of Si, Ge and their compounds, each taken as one site's barrier, it's 27 kJ/mol (30%) off, and orders only 16 of 21 clear pairs rightly, so it doesn't predict selectivities. Its 22 activation energies are 30 kJ/mol (51%) too low on average. No molecule tested an oxidation, fluoride's attack on Si, or any bond of Si or Ge but Si–O, and nothing tested HfO₂, ZrO₂, a low-k film or any III–V compound but AlN. For Si–N bonds, ωB97M-V's barriers are 38 kJ/mol (40%) too low on average against six etch rates of silicon nitride, and they wrongly make it faster than silica in dilute HF. In our own tests, three new searches in place of the one, with an earlier and less thorough way of following them up, moved 102 barriers by 4 kJ/mol (6%) on average, 13 of them by over 10, and by at most 26. Converging and vibrating the structures again in a triple-zeta basis on every atom moved 21 smaller cases' barriers by 1.2 kJ/mol (1.4%) on average, and by at most 4. The forces leave out the grid's response. Adding it, on a finer grid, moved 34 structures' free energies by 0.3 kJ/mol on average (0.4% of a typical barrier), and by at most 3.", "separate_reactants": {"about": "The zero of every level is the cluster alone at 1 mol/L, and the etchant together with its waters at 1 mol/L, each in the continuum. The etchant's waters are arranged as in a further search, for forms with fewer hydrogen bonds, whose softer vibrations lower the free energy. ", "cluster": {"centre": "Si4", "centre's_charge": 1.73, "centre's_neighbours": [{"atoms": "Si4–N2", "group": "N(C)(Si), which leaves", "length_ang": 1.738, "bond_order": 0.72, "charge": -1.03, "hydrogen_bonds_accepted": 0}, {"atoms": "Si4–N5", "group": "NH₂", "length_ang": 1.719, "bond_order": 0.81, "charge": -1.05, "hydrogen_bonds_accepted": 0, "angle_from_the_leaving_atom": 106}, {"atoms": "Si4–N6", "group": "NH₂", "length_ang": 1.72, "bond_order": 0.81, "charge": -1.06, "hydrogen_bonds_accepted": 0, "angle_from_the_leaving_atom": 119}, {"atoms": "Si4–N7", "group": "NH₂", "length_ang": 1.724, "bond_order": 0.79, "charge": -1.05, "hydrogen_bonds_accepted": 0, "angle_from_the_leaving_atom": 103}], "highest_filled_eV": -8.872, "lowest_empty_eV": 0.859}, "etchant_with_its_waters": {"molecules": "HF₂⁻ + 3 H₂O", "highest_filled_eV": -11.33, "imaginary_modes_counted_as_real_per_cm": ["52i"]}}, "mechanism": "associative: the centre takes a new group, and the bond breaks afterwards", "lowest_path_found": [{"point": "the reactants' complex", "molecules": "Si₂CH₁₃N₄⁺ + 2 F⁻ + 3 H₂O", "free_energy_at_25_C_kJ_per_mol": {"ωB97M-V": 30.5, "PBE0-D3(BJ)": 20.1, "r²SCAN-D4": 15.9, "LC-ωPBE-D3(BJ)": 26.5, "ωB97M-V in C-PCM": 44.8}, "energy_without_thermal_terms_by_ωB97M-V_kJ_per_mol": -54.6, "centre": "Si4", "centre's_charge": 1.76, "centre's_neighbours": [{"atoms": "Si4–N2", "group": "N(C)(Si), which leaves", "length_ang": 1.707, "bond_order": 0.81, "charge": -1.02, "hydrogen_bonds_accepted": 0}, {"atoms": "Si4–N5", "group": "NH₂", "length_ang": 1.712, "bond_order": 0.83, "charge": -1.01, "hydrogen_bonds_accepted": 1, "angle_from_the_leaving_atom": 116}, {"atoms": "Si4–N6", "group": "NH₃", "length_ang": 1.814, "bond_order": 0.59, "charge": -0.83, "hydrogen_bonds_accepted": 0, "angle_from_the_leaving_atom": 109}, {"atoms": "Si4–N7", "group": "NH₂", "length_ang": 1.71, "bond_order": 0.83, "charge": -1.02, "hydrogen_bonds_accepted": 1, "angle_from_the_leaving_atom": 110}], "imaginary_modes_counted_as_real_per_cm": ["24i"]}, {"point": "saddle 1", "what": "Between the two ends of its descents, Si4–F9 forms.", "unstable_mode_per_cm": "135i", "that_mode_mostly_changes": ["Si4–F9"], "free_energy_at_25_C_kJ_per_mol": {"ωB97M-V": 47.4, "PBE0-D3(BJ)": 48.6, "r²SCAN-D4": 37.0, "LC-ωPBE-D3(BJ)": 50.2, "ωB97M-V in C-PCM": 61.8}, "energy_without_thermal_terms_by_ωB97M-V_kJ_per_mol": -44.5, "centre": "Si4", "centre's_charge": 1.73, "centre's_neighbours": [{"atoms": "Si4–N2", "group": "N(C)(Si), which leaves", "length_ang": 1.751, "bond_order": 0.73, "charge": -1.02, "hydrogen_bonds_accepted": 0}, {"atoms": "Si4–N5", "group": "NH₂", "length_ang": 1.702, "bond_order": 0.86, "charge": -1.03, "hydrogen_bonds_accepted": 0, "angle_from_the_leaving_atom": 103}, {"atoms": "Si4–N6", "group": "NH₃", "length_ang": 1.855, "bond_order": 0.55, "charge": -0.78, "hydrogen_bonds_accepted": 0, "angle_from_the_leaving_atom": 99}, {"atoms": "Si4–N7", "group": "NH₂", "length_ang": 1.724, "bond_order": 0.81, "charge": -1.0, "hydrogen_bonds_accepted": 1, "angle_from_the_leaving_atom": 103}, {"atoms": "Si4–F9", "group": "F", "length_ang": 2.304, "bond_order": 0.17, "charge": -0.69, "hydrogen_bonds_accepted": 2, "angle_from_the_leaving_atom": 176}]}, {"point": "intermediate 1", "what": "an adduct", "molecules": "Si₂CH₁₃N₄F + F⁻ + 3 H₂O", "free_energy_at_25_C_kJ_per_mol": {"ωB97M-V": -9.4, "PBE0-D3(BJ)": -9.3, "r²SCAN-D4": -20.5, "LC-ωPBE-D3(BJ)": -7.0, "ωB97M-V in C-PCM": 2.1}, "energy_without_thermal_terms_by_ωB97M-V_kJ_per_mol": -108.1, "centre": "Si4", "centre's_charge": 1.75, "centre's_neighbours": [{"atoms": "Si4–N2", "group": "N(C)(Si), which leaves", "length_ang": 1.753, "bond_order": 0.72, "charge": -1.01, "hydrogen_bonds_accepted": 0}, {"atoms": "Si4–N5", "group": "NH₂", "length_ang": 1.759, "bond_order": 0.73, "charge": -1.0, "hydrogen_bonds_accepted": 1, "angle_from_the_leaving_atom": 117}, {"atoms": "Si4–N6", "group": "NH₃", "length_ang": 2.002, "bond_order": 0.43, "charge": -0.77, "hydrogen_bonds_accepted": 0, "angle_from_the_leaving_atom": 93}, {"atoms": "Si4–N7", "group": "NH₂", "length_ang": 1.749, "bond_order": 0.76, "charge": -1.01, "hydrogen_bonds_accepted": 1, "angle_from_the_leaving_atom": 122}, {"atoms": "Si4–F8", "group": "F", "length_ang": 1.74, "bond_order": 0.45, "charge": -0.64, "hydrogen_bonds_accepted": 0, "angle_from_the_leaving_atom": 90}]}, {"point": "saddle 2", "what": "Between the two ends of its descents, H28 moves from O10 to N2.", "unstable_mode_per_cm": "800i", "that_mode_mostly_changes": ["O10–H28", "N2–H28"], "free_energy_at_25_C_kJ_per_mol": {"ωB97M-V": 49.6, "PBE0-D3(BJ)": 44.0, "r²SCAN-D4": 29.0, "LC-ωPBE-D3(BJ)": 47.6, "ωB97M-V in C-PCM": 62.4}, "energy_without_thermal_terms_by_ωB97M-V_kJ_per_mol": -40.7, "note": "By ωB97M-V, with the thermal terms, it lies under a neighbouring minimum, and so is no barrier from that side.", "centre": "Si4", "centre's_charge": 1.76, "centre's_neighbours": [{"atoms": "Si4–N2", "group": "NH(C)(Si), which leaves", "length_ang": 1.955, "bond_order": 0.48, "charge": -0.88, "hydrogen_bonds_accepted": 0}, {"atoms": "Si4–N5", "group": "NH₃", "length_ang": 1.864, "bond_order": 0.53, "charge": -0.8, "hydrogen_bonds_accepted": 0, "angle_from_the_leaving_atom": 88}, {"atoms": "Si4–N6", "group": "NH₂", "length_ang": 1.733, "bond_order": 0.79, "charge": -1.0, "hydrogen_bonds_accepted": 1, "angle_from_the_leaving_atom": 92}, {"atoms": "Si4–N7", "group": "NH₂", "length_ang": 1.718, "bond_order": 0.82, "charge": -1.03, "hydrogen_bonds_accepted": 0, "angle_from_the_leaving_atom": 91}, {"atoms": "Si4–F8", "group": "F", "length_ang": 1.732, "bond_order": 0.47, "charge": -0.66, "hydrogen_bonds_accepted": 0, "angle_from_the_leaving_atom": 176}], "other_changing_bonds": [{"atoms": "N2–H28", "length_ang": 1.213, "bond_order": 0.51}, {"atoms": "O10–H28", "length_ang": 1.316, "bond_order": 0.35}]}, {"point": "intermediate 2", "what": "an adduct", "molecules": "Si₂CH₁₄N₄F⁺ + F⁻ + OH⁻ + 2 H₂O", "free_energy_at_25_C_kJ_per_mol": {"ωB97M-V": 53.1, "PBE0-D3(BJ)": 50.1, "r²SCAN-D4": 37.2, "LC-ωPBE-D3(BJ)": 52.7, "ωB97M-V in C-PCM": 68.0}, "energy_without_thermal_terms_by_ωB97M-V_kJ_per_mol": -44.8, "centre": "Si4", "centre's_charge": 1.77, "centre's_neighbours": [{"atoms": "Si4–N2", "group": "NH(C)(Si), which leaves", "length_ang": 2.031, "bond_order": 0.41, "charge": -0.82, "hydrogen_bonds_accepted": 0}, {"atoms": "Si4–N5", "group": "NH₃", "length_ang": 1.845, "bond_order": 0.56, "charge": -0.82, "hydrogen_bonds_accepted": 0, "angle_from_the_leaving_atom": 87}, {"atoms": "Si4–N6", "group": "NH₂", "length_ang": 1.728, "bond_order": 0.8, "charge": -1.0, "hydrogen_bonds_accepted": 1, "angle_from_the_leaving_atom": 90}, {"atoms": "Si4–N7", "group": "NH₂", "length_ang": 1.715, "bond_order": 0.82, "charge": -1.03, "hydrogen_bonds_accepted": 0, "angle_from_the_leaving_atom": 90}, {"atoms": "Si4–F8", "group": "F", "length_ang": 1.712, "bond_order": 0.49, "charge": -0.66, "hydrogen_bonds_accepted": 0, "angle_from_the_leaving_atom": 177}]}, {"point": "saddle 3", "what": "Between the two ends of its descents, H31 moves from N5 to O12.", "unstable_mode_per_cm": "673i", "that_mode_mostly_changes": ["O12–H31", "N5–H31"], "free_energy_at_25_C_kJ_per_mol": {"ωB97M-V": 52.0, "PBE0-D3(BJ)": 46.4, "r²SCAN-D4": 31.9, "LC-ωPBE-D3(BJ)": 50.8, "ωB97M-V in C-PCM": 63.2}, "energy_without_thermal_terms_by_ωB97M-V_kJ_per_mol": -41.4, "note": "By ωB97M-V, with the thermal terms, it lies under a neighbouring minimum, and so is no barrier from that side.", "centre": "Si4", "centre's_charge": 1.77, "centre's_neighbours": [{"atoms": "Si4–N2", "group": "NH(C)(Si), which leaves", "length_ang": 2.057, "bond_order": 0.39, "charge": -0.82, "hydrogen_bonds_accepted": 0}, {"atoms": "Si4–N5", "group": "NH₃", "length_ang": 1.817, "bond_order": 0.61, "charge": -0.87, "hydrogen_bonds_accepted": 0, "angle_from_the_leaving_atom": 87}, {"atoms": "Si4–N6", "group": "NH₂", "length_ang": 1.723, "bond_order": 0.81, "charge": -1.03, "hydrogen_bonds_accepted": 0, "angle_from_the_leaving_atom": 89}, {"atoms": "Si4–N7", "group": "NH₂", "length_ang": 1.734, "bond_order": 0.79, "charge": -1.0, "hydrogen_bonds_accepted": 1, "angle_from_the_leaving_atom": 90}, {"atoms": "Si4–F9", "group": "F", "length_ang": 1.716, "bond_order": 0.49, "charge": -0.66, "hydrogen_bonds_accepted": 0, "angle_from_the_leaving_atom": 178}], "other_changing_bonds": [{"atoms": "N5–H31", "length_ang": 1.204, "bond_order": 0.53}, {"atoms": "O12–H31", "length_ang": 1.33, "bond_order": 0.34}]}, {"point": "intermediate 3", "what": "an adduct", "molecules": "Si₂CH₁₃N₄F + F⁻ + 3 H₂O", "free_energy_at_25_C_kJ_per_mol": {"ωB97M-V": 6.3, "PBE0-D3(BJ)": 12.1, "r²SCAN-D4": 1.6, "LC-ωPBE-D3(BJ)": 10.6, "ωB97M-V in C-PCM": 20.8}, "energy_without_thermal_terms_by_ωB97M-V_kJ_per_mol": -79.1, "centre": "Si4", "centre's_charge": 1.75, "centre's_neighbours": [{"atoms": "Si4–N2", "group": "NH(C)(Si), which leaves", "length_ang": 2.102, "bond_order": 0.36, "charge": -0.8, "hydrogen_bonds_accepted": 0}, {"atoms": "Si4–N5", "group": "NH₂", "length_ang": 1.724, "bond_order": 0.8, "charge": -1.05, "hydrogen_bonds_accepted": 0, "angle_from_the_leaving_atom": 87}, {"atoms": "Si4–N6", "group": "NH₂", "length_ang": 1.74, "bond_order": 0.77, "charge": -1.04, "hydrogen_bonds_accepted": 0, "angle_from_the_leaving_atom": 87}, {"atoms": "Si4–N7", "group": "NH₂", "length_ang": 1.761, "bond_order": 0.71, "charge": -1.01, "hydrogen_bonds_accepted": 1, "angle_from_the_leaving_atom": 90}, {"atoms": "Si4–F9", "group": "F", "length_ang": 1.725, "bond_order": 0.48, "charge": -0.66, "hydrogen_bonds_accepted": 0, "angle_from_the_leaving_atom": 177}], "imaginary_modes_counted_as_real_per_cm": ["57i"]}, {"point": "saddle 4", "what": "Between the two ends of its descents, Si4–N2 breaks.", "unstable_mode_per_cm": "73i", "that_mode_mostly_changes": ["N2–Si4"], "free_energy_at_25_C_kJ_per_mol": {"ωB97M-V": 23.7, "PBE0-D3(BJ)": 26.1, "r²SCAN-D4": 13.5, "LC-ωPBE-D3(BJ)": 32.9, "ωB97M-V in C-PCM": 33.3}, "energy_without_thermal_terms_by_ωB97M-V_kJ_per_mol": -69.9, "centre": "Si4", "centre's_charge": 1.81, "centre's_neighbours": [{"atoms": "Si4–N2", "group": "NH(C)(Si), which leaves", "length_ang": 2.56, "bond_order": 0.18, "charge": -0.84, "hydrogen_bonds_accepted": 0}, {"atoms": "Si4–N5", "group": "NH₂", "length_ang": 1.735, "bond_order": 0.76, "charge": -1.0, "hydrogen_bonds_accepted": 1, "angle_from_the_leaving_atom": 83}, {"atoms": "Si4–N6", "group": "NH₂", "length_ang": 1.714, "bond_order": 0.82, "charge": -1.04, "hydrogen_bonds_accepted": 0, "angle_from_the_leaving_atom": 82}, {"atoms": "Si4–N7", "group": "NH₂", "length_ang": 1.739, "bond_order": 0.75, "charge": -1.01, "hydrogen_bonds_accepted": 1, "angle_from_the_leaving_atom": 83}, {"atoms": "Si4–F9", "group": "F", "length_ang": 1.669, "bond_order": 0.55, "charge": -0.63, "hydrogen_bonds_accepted": 0, "angle_from_the_leaving_atom": 178}]}, {"point": "the products' complex", "molecules": "SiH₆N₃F + SiCH₇N + F⁻ + 3 H₂O", "free_energy_at_25_C_kJ_per_mol": {"ωB97M-V": -13.1, "PBE0-D3(BJ)": -16.3, "r²SCAN-D4": -25.0, "LC-ωPBE-D3(BJ)": -6.0, "ωB97M-V in C-PCM": -1.4}, "energy_without_thermal_terms_by_ωB97M-V_kJ_per_mol": -95.5, "centre": "Si4", "centre's_charge": 1.85, "centre's_neighbours": [{"atoms": "Si4–N2", "group": "NH(C)(Si), which leaves", "length_ang": 4.068, "bond_order": 0, "charge": -0.85, "hydrogen_bonds_accepted": 1}, {"atoms": "Si4–N5", "group": "NH₂", "length_ang": 1.696, "bond_order": 0.83, "charge": -1.05, "hydrogen_bonds_accepted": 1}, {"atoms": "Si4–N6", "group": "NH₂", "length_ang": 1.709, "bond_order": 0.81, "charge": -1.03, "hydrogen_bonds_accepted": 1}, {"atoms": "Si4–N7", "group": "NH₂", "length_ang": 1.717, "bond_order": 0.79, "charge": -1.04, "hydrogen_bonds_accepted": 1}, {"atoms": "Si4–F8", "group": "F", "length_ang": 1.637, "bond_order": 0.6, "charge": -0.6, "hydrogen_bonds_accepted": 0}]}], "net_reaction": {"about": "That bond's reaction with the neutral reagent, between separate molecules in the continuum with no explicit water, each at 1 mol/L but for water, which is pure. Against eight measured equilibria, ωB97M-V's net reactions are 28 kJ/mol (109%) too favourable for the four in which HF replaces a borate's OH, and 6 (47%) off on average for the rest. Against the NBS tables (Wagman et al., J. Phys. Chem. Ref. Data 11, Suppl. 2, 1982), ωB97M-V in SMD hydrates a lone HF 14 kJ/mol (43%) too weakly, and a water 4 kJ/mol (16%) too strongly, which by itself makes the side with HF too high.", "smiles": "CN([SiH3])[Si](N)(N)N + F >> CN[SiH3] + N[Si](N)(N)F", "free_energy_at_25_C_kJ_per_mol": {"ωB97M-V": -94.9, "PBE0-D3(BJ)": -90.9, "r²SCAN-D4": -99.5, "LC-ωPBE-D3(BJ)": -90.4, "CCSD(T)": -92.3, "ωB97M-V in C-PCM": -93.7}, "energy_without_thermal_terms_by_ωB97M-V_kJ_per_mol": -81.2}, "other_saddles_or_held_points": {"about": "These are the structures' own B3LYP-D4 energies, with no thermal terms, above the reactants' complex. None is on the paths above.", "list": [{"between": ["intermediate 1", "an adduct"], "is_a_saddle": true, "energy_kJ_per_mol": 11.4, "changing_bonds_ang": ["N–H 1.21", "O–H 1.33"]}, {"between": ["an adduct", "an adduct"], "is_a_saddle": true, "energy_kJ_per_mol": 37.8, "changing_bonds_ang": ["N–H 1.34", "O–H 1.18"]}, {"between": ["the products' complex", "intermediate 2"], "is_a_saddle": true, "energy_kJ_per_mol": 49.7, "changing_bonds_ang": ["N–Si 2.10", "N–H 1.20", "O–H 1.34"]}, {"between": ["the reactants' complex", "intermediate 3"], "is_a_saddle": true, "energy_kJ_per_mol": 54.2, "changing_bonds_ang": ["Si–F 2.30"]}, {"between": ["an adduct", "an adduct"], "is_a_saddle": true, "energy_kJ_per_mol": 56.2, "changing_bonds_ang": ["N–H 1.22", "O–H 1.32"]}, {"between": ["the products' complex", "an adduct"], "is_a_saddle": true, "energy_kJ_per_mol": 58.5, "changing_bonds_ang": ["N–Si 2.56"]}, {"between": ["an adduct", "a side reaction's product"], "is_a_saddle": true, "energy_kJ_per_mol": 61.1, "changing_bonds_ang": ["Si–N 2.92", "Si–F 2.53"]}, {"between": ["intermediate 1", "an adduct"], "is_a_saddle": true, "energy_kJ_per_mol": 64.9, "changing_bonds_ang": ["Si–F 2.31"]}]}, "starts_in_the_search": 10277, "series": ["Si(NH₂)₃ bound to N, in which what changes is the group that leaves", "Si(NH₂)₃–N(CH₃)SiH₃ with each etchant"], "structures_ang": {"the separate cluster": ["C -0.210 1.441 1.436", "N 0.425 0.470 0.526", "Si 2.109 0.106 0.694", "Si -0.575 -0.414 -0.587", "N -1.795 0.689 -1.086", "N -1.453 -1.783 -0.027", "N 0.568 -1.081 -1.690", "H -1.119 1.023 1.902", "H -0.501 2.368 0.912", "H 0.473 1.723 2.251", "H 2.621 0.899 1.843", "H 2.921 0.471 -0.499", "H 2.379 -1.330 0.976", "H -2.539 0.374 -1.705", "H -1.559 1.660 -1.277", "H -0.954 -2.622 0.259", "H -2.280 -1.647 0.549", "H 1.196 -0.473 -2.211", "H 0.293 -1.875 -2.266"], "the reactants' complex": ["C 1.602 -1.153 -1.775", "N 0.144 -0.876 -1.813", "Si -0.567 -1.060 -3.389", "Si -0.653 -0.441 -0.368", "N -2.335 -0.150 -0.506", "N -0.014 1.162 0.193", "N -0.246 -1.532 0.884", "F 2.578 1.414 0.717", "F -0.819 1.846 2.622", "O 1.689 2.702 2.875", "O 2.480 -0.937 1.888", "O -3.166 0.759 2.189", "H 2.144 -0.514 -2.493", "H 1.813 -2.207 -2.021", "H 2.017 -0.955 -0.778", "H 0.091 -0.139 -4.354", "H -0.351 -2.445 -3.886", "H -2.015 -0.771 -3.331", "H -2.936 -0.960 -0.664", "H -2.653 0.619 -1.098", "H -0.279 1.921 -0.446", "H -0.386 1.433 1.154", "H -0.162 -2.518 0.637", "H -0.724 -1.441 1.781", "H -2.305 1.196 2.427", "H 2.084 2.256 2.085", "H 0.743 2.416 2.850", "H 1.588 -1.213 1.586", "H 2.590 -0.047 1.459", "H 1.043 1.210 0.295", "H -2.996 0.426 1.282"], "saddle 1": ["C -1.095 -1.668 -2.209", "N -0.220 -1.656 -1.014", "Si 1.089 -2.773 -1.143", "Si -0.589 -0.488 0.237", "N -2.284 -0.595 0.353", "N -0.126 1.071 -0.656", "N 0.575 -0.850 1.456", "F 2.171 2.312 -0.070", "F -1.023 1.176 1.770", "O 3.193 -0.005 0.596", "O 1.085 2.724 2.304", "O -2.246 3.058 0.491", "H -0.545 -1.994 -3.108", "H -1.493 -0.666 -2.434", "H -1.957 -2.347 -2.084", "H 1.756 -2.991 0.159", "H 0.577 -4.083 -1.634", "H 2.114 -2.329 -2.130", "H -2.772 -1.420 0.017", "H -2.803 -0.080 1.054", "H -0.062 0.905 -1.665", "H -0.827 1.813 -0.520", "H 0.439 -0.355 2.334", "H 0.746 -1.838 1.640", "H -1.826 2.380 1.088", "H 2.339 -0.374 0.924", "H 2.919 0.906 0.312", "H 0.289 2.153 2.181", "H 1.558 2.628 1.439", "H 0.803 1.501 -0.378", "H -1.784 3.885 0.691"], "intermediate 1": ["C -1.828 -1.609 -0.973", "N -0.451 -1.228 -1.317", "Si 0.044 -1.384 -2.969", "Si 0.718 -0.642 -0.149", "N 1.133 1.067 -0.206", "N -0.698 -0.127 1.168", "N 1.402 -1.685 1.076", "F 2.008 -1.011 -1.258", "F 0.481 1.891 2.655", "O 2.453 0.181 3.038", "O -1.275 3.402 1.405", "O -1.039 2.387 -1.281", "H -1.864 -2.228 -0.062", "H -2.280 -2.209 -1.776", "H -2.490 -0.737 -0.816", "H 0.733 -0.182 -3.504", "H 0.895 -2.568 -3.273", "H -1.200 -1.557 -3.772", "H 1.096 1.574 0.682", "H 2.012 1.282 -0.674", "H -1.132 -0.909 1.663", "H -1.460 0.393 0.726", "H 0.782 -2.149 1.739", "H 2.106 -2.349 0.759", "H -0.297 0.520 1.878", "H 2.192 -0.494 2.366", "H -0.225 1.878 -0.981", "H -1.254 3.073 0.483", "H -0.605 2.846 1.885", "H -1.702 1.704 -1.463", "H 1.744 0.870 2.949"], "saddle 2": ["C -0.232 1.638 -0.198", "N 0.787 0.573 -0.450", "Si 2.370 1.303 -0.802", "Si 0.779 -0.915 0.818", "N -0.846 -1.461 0.086", "N 0.706 0.161 2.175", "N 2.136 -1.631 0.046", "F 0.656 -2.255 1.908", "F -3.135 -0.132 0.501", "O -0.273 -0.403 -2.514", "O -2.118 0.625 2.805", "O -2.949 0.143 -2.156", "H -1.184 1.194 0.113", "H 0.087 2.342 0.585", "H -0.409 2.213 -1.120", "H 2.124 2.604 -1.469", "H 3.134 0.431 -1.719", "H 3.137 1.539 0.444", "H -1.716 -0.932 0.367", "H -1.020 -2.446 0.302", "H 0.950 -0.229 3.082", "H 1.035 1.120 2.105", "H 2.449 -1.425 -0.897", "H 2.461 -2.544 0.351", "H -2.559 0.371 1.953", "H 0.249 -1.071 -2.980", "H -2.007 -0.090 -2.344", "H 0.388 0.080 -1.484", "H -1.161 0.489 2.616", "H -3.040 0.065 -1.174", "H -0.799 -1.359 -0.948"], "intermediate 2": ["C -0.085 1.639 -0.390", "N 0.949 0.595 -0.095", "Si 2.524 1.361 0.310", "Si 0.340 -0.889 1.151", "N -0.747 -1.461 -0.227", "N -0.309 0.282 2.243", "N 1.915 -1.567 1.095", "F -0.249 -2.159 2.137", "F -3.036 -0.197 -0.877", "O 0.687 -0.740 -2.423", "O -3.123 0.780 1.547", "O -1.782 -0.016 -3.236", "H -1.070 1.179 -0.517", "H -0.147 2.372 0.426", "H 0.175 2.172 -1.315", "H 2.608 2.626 -0.455", "H 3.618 0.457 -0.095", "H 2.561 1.649 1.759", "H -1.662 -0.957 -0.365", "H -0.980 -2.450 -0.098", "H -0.501 -0.045 3.187", "H 0.029 1.240 2.271", "H 2.594 -1.412 0.358", "H 2.078 -2.456 1.560", "H -3.148 0.439 0.613", "H 1.246 -1.422 -2.820", "H -0.857 -0.312 -3.004", "H 1.065 0.072 -1.019", "H -2.187 0.636 1.812", "H -2.277 -0.059 -2.381", "H -0.230 -1.358 -1.153"], "saddle 3": ["C 1.331 -0.287 1.032", "N 0.346 0.828 0.857", "Si 1.000 2.362 1.528", "Si -0.477 0.961 -1.023", "N -1.397 -0.557 -0.636", "N -1.245 2.430 -0.554", "N 1.107 0.811 -1.714", "F -1.751 -0.241 2.129", "F -1.167 1.001 -2.594", "O -1.045 -2.795 2.027", "O 1.639 -2.007 -2.229", "O -0.370 -2.870 -0.657", "H 1.438 -0.533 2.098", "H 0.994 -1.179 0.497", "H 2.318 -0.001 0.642", "H 1.816 3.032 0.495", "H 1.859 2.003 2.681", "H -0.116 3.211 1.987", "H -1.755 -0.518 0.336", "H -2.210 -0.621 -1.254", "H -1.530 2.637 0.398", "H -1.893 2.853 -1.214", "H 1.940 1.078 -1.196", "H 1.193 1.123 -2.679", "H -0.484 0.543 1.444", "H -1.314 -1.843 2.110", "H -0.786 -2.888 1.075", "H 0.919 -2.414 -1.670", "H 1.507 -1.042 -2.076", "H -0.990 -3.437 -1.138", "H -0.877 -1.641 -0.699"], "intermediate 3": ["C 1.313 1.425 0.118", "N 0.054 0.624 0.169", "Si -0.975 1.219 1.519", "Si -0.996 0.388 -1.636", "N -1.783 -0.958 -0.898", "N -1.579 2.012 -1.413", "N 0.525 0.090 -2.472", "F 1.095 -1.841 1.074", "F -1.933 0.182 -3.070", "O 1.641 -2.315 -1.487", "O 2.517 -0.667 2.911", "O -1.212 -2.669 1.923", "H 1.693 1.644 1.128", "H 2.093 0.859 -0.408", "H 1.143 2.377 -0.402", "H -0.307 0.804 2.778", "H -2.333 0.654 1.463", "H -0.989 2.695 1.453", "H -2.416 -1.523 -1.454", "H -1.513 -1.432 -0.043", "H -2.092 2.423 -2.188", "H -1.015 2.728 -0.964", "H 1.310 0.705 -2.273", "H 0.418 0.052 -3.486", "H 0.355 -0.336 0.428", "H 1.237 -1.499 -1.888", "H 1.469 -2.198 -0.521", "H 2.045 0.157 3.100", "H 1.970 -1.110 2.206", "H -0.311 -2.356 1.633", "H -1.424 -2.134 2.702"], "saddle 4": ["C 1.978 1.383 0.731", "N 0.572 0.938 0.835", "Si -0.364 1.841 2.017", "Si -0.613 0.794 -1.430", "N -1.688 -0.265 -0.575", "N -0.692 2.496 -1.235", "N 0.875 0.032 -1.907", "F 0.752 -1.686 1.857", "F -1.440 0.717 -2.878", "O 1.456 -2.387 -0.552", "O -1.435 -3.080 1.756", "O -1.225 -2.998 -1.155", "H 2.467 1.492 1.716", "H 2.565 0.652 0.157", "H 2.037 2.355 0.216", "H -0.288 3.283 1.686", "H 0.185 1.655 3.388", "H -1.768 1.373 1.995", "H -1.599 -0.371 0.432", "H -2.673 -0.111 -0.793", "H -0.059 3.015 -0.636", "H -0.934 3.043 -2.058", "H 1.729 0.552 -1.715", "H 0.888 -0.223 -2.896", "H 0.579 -0.060 1.125", "H 1.278 -1.541 -1.042", "H 1.235 -2.154 0.392", "H -0.602 -2.534 1.844", "H -1.517 -3.189 0.788", "H -0.250 -2.985 -1.017", "H -1.453 -2.037 -1.045"], "the products' complex": ["C 1.394 2.380 0.169", "N 1.693 1.286 -0.761", "Si 3.275 1.084 -1.427", "Si -0.122 -1.667 1.368", "N 0.174 -1.378 -0.277", "N -0.384 -0.192 2.192", "N -1.475 -2.661 1.723", "F 1.250 -2.414 1.857", "F -2.091 -0.153 -1.649", "O -3.464 -2.008 -0.351", "O -2.327 1.301 0.552", "O -0.341 1.470 -2.790", "H 0.305 2.494 0.283", "H 1.828 2.225 1.174", "H 1.789 3.331 -0.224", "H 4.358 0.910 -0.413", "H 3.622 2.286 -2.229", "H 3.245 -0.121 -2.291", "H -0.591 -1.007 -0.856", "H 0.760 -2.022 -0.804", "H -0.781 -0.222 3.131", "H 0.351 0.514 2.154", "H -1.418 -3.647 1.464", "H -1.896 -2.586 2.651", "H -2.259 0.792 -0.296", "H -2.849 -2.218 0.386", "H 0.409 1.449 -2.148", "H 1.246 0.404 -0.474", "H -1.707 0.829 1.151", "H -1.014 0.862 -2.391", "H -2.979 -1.321 -0.875"]}, "run_times": ["search by a learned potential (OrbMol-v2) plus a model of solvation (31 atoms): 642 s on 32 vCPUs (AMD EPYC).", "convergence of saddles, with the descents to their ends, by B3LYP-D4 in C-PCM water, in PySCF, 12 runs (31 atoms): 350 to 1,097 s each on 8 vCPUs (AMD EPYC, Intel Xeon).", "relaxation of the lowest candidates by B3LYP-D4 in C-PCM water, in PySCF, 6 runs (31 atoms): 56 to 723 s each on 8 vCPUs (AMD EPYC, Intel Xeon).", "vibrations by B3LYP-D4 in C-PCM water, in PySCF, 9 runs (31 atoms): 516 to 940 s each on 32 vCPUs (AMD EPYC).", "def2-TZVPD single points in PySCF, in four functionals in SMD water, and in ωB97M-V also in C-PCM and a vacuum, 14 runs (31 atoms): 530 to 794 s each on 8 vCPUs (AMD EPYC, Intel Xeon).", "search by a learned potential (OrbMol-v2) plus a model of solvation, 3 runs (11 to 19 atoms): 122 to 333 s each on 16 vCPUs (AMD EPYC).", "relaxation of the lowest candidates by B3LYP-D4 in C-PCM water, in PySCF, 5 runs (2 to 19 atoms): 12 to 374 s each on 4 vCPUs (AMD EPYC).", "vibrations by B3LYP-D4 in C-PCM water, in PySCF (19 atoms): 221 s on 16 vCPUs (AMD EPYC).", "vibrations by B3LYP-D4 in C-PCM water, in PySCF, 4 runs (2 to 12 atoms): 7 to 189 s each on 4 vCPUs (AMD EPYC).", "search by a learned potential (OrbMol-v2) plus a model of solvation, 2 runs (2 to 10 atoms): 11 to 29 s each on 4 vCPUs (AMD EPYC).", "ωB97M-V/def2-QZVPPD single point in SMD water, in PySCF, 9 runs (31 atoms): 324 to 514 s each on 16 vCPUs (AMD EPYC, Intel Xeon).", "def2-TZVPD single points in PySCF, in four functionals in SMD water, and in ωB97M-V also in C-PCM and a vacuum, 5 runs (2 to 19 atoms): 11 to 281 s each on 4 vCPUs (AMD EPYC, Intel Xeon).", "ωB97M-V/def2-QZVPPD single point in SMD water, in PySCF (19 atoms): 172 s on 8 vCPUs (Intel Xeon).", "ωB97M-V/def2-QZVPPD single point in SMD water, in PySCF (12 atoms): 67 s on 4 vCPUs (AMD EPYC)."]}